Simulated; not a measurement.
{"formula": "C6H14Cl2FeNO5", "space_group": "P-1", "property": "relaxed structure and formation energy", "method": {"name": "r²SCAN+rVV10", "program": "dft", "known_error": "On molecular and organic crystals with hydrogen in our tests, none with a Hubbard U, it put 14 formation energies 0.1 eV per atom below their measured enthalpies, and made volumes 5% too small, on average. Its competing phases and elements may have used one too. Put on one zero, their energies agreed within 0.13 meV per atom in nine of ten, but about one magnetic run in fifty ended in another state."}, "notes": ["The hull is built from a list of measured and predicted phases of these elements, in the same method. Most of those were relaxed by a learned potential and then loosely by DFT, which in a few left the potential's cell as it was.", "In our tests the cohesive energies of 22 transition metals missed by 0.4 eV per atom on average, and a compound carries its elements' errors in proportion.", "The formation energy leaves out zero-point energy, which matters with so much hydrogen, and in our tests those of compounds rich in N–H bonds lay 0.06 to 0.19 eV per atom below their measured enthalpies.", "An organic compound can lie far above the hull and still keep, since its bonds change only over high barriers.", "The groups are judged by their atoms' distances, and leave out bonds to metals.", "A label such as H1 counts that element's sites, in the structure's order.", "Our list of phases has no other structure of this formula, so none was compared.", "Without a U, the gap in r²SCAN+rVV10 of a compound with moments on an open d shell can be several times too narrow.", "r²SCAN+rVV10 can choose the wrong magnetic order, or give one to a crystal that really has none."], "structure": {"cell": {"a": 7.138, "b": 8.554, "c": 9.795, "alpha": 91.77, "beta": 98, "gamma": 94.03}, "sites": [["N", "2i", 0.0679, 0.2387, 0.3015], ["H", "2i", 0.0123, 0.2764, 0.2039], ["H", "2i", 0.0381, 0.8202, 0.5164], ["H", "2i", 0.0273, 0.3758, 0.9949], ["H", "2i", 0.0829, 0.4668, 0.3917], ["H", "2i", 0.1342, 0.9398, 0.664], ["H", "2i", 0.1107, 0.0177, 0.2151], ["H", "2i", 0.1623, 0.7204, 0.0001], ["H", "2i", 0.2237, 0.5962, 0.6254], ["H", "2i", 0.2473, 0.3386, 0.4752], ["H", "2i", 0.2462, 0.067, 0.3801], ["H", "2i", 0.2837, 0.422, 0.3144], ["H", "2i", 0.3232, 0.7294, 0.7613], ["H", "2i", 0.3102, 0.1591, 0.2308], ["H", "2i", 0.3693, 0.7619, 0.591], ["Fe", "2i", 0.374, 0.2378, 0.8334], ["C", "2i", 0.094, 0.8195, 0.6261], ["C", "2i", 0.1788, 0.3765, 0.3767], ["C", "2i", 0.1927, 0.111, 0.2802], ["C", "2i", 0.2614, 0.7201, 0.6526], ["C", "2i", 0.398, 0.9632, 0.9902], ["C", "2i", 0.4515, 0.4678, 0.0593], ["O", "2i", 0.0694, 0.645, 0.9465], ["O", "2i", 0.2766, 0.0308, 0.9132], ["O", "2i", 0.3591, 0.3378, 0.0373], ["O", "2i", 0.3708, 0.8405, 0.0534], ["O", "2i", 0.4747, 0.5514, 0.1691], ["Cl", "2i", 0.078, 0.2974, 0.7536], ["Cl", "2i", 0.462, 0.1412, 0.6386]], "relaxed_in": "r²SCAN+rVV10", "before_relaxation": {"source": "a measured one from the Crystallography Open Database", "space_group": "P-1", "cell": {"a": 7.488, "b": 8.597, "c": 9.896, "alpha": 90.6, "beta": 99.68, "gamma": 95.1}, "sites": [["N", "2i", 0.0749, 0.2317, 0.2993], ["H", "2i", 0.0171, 0.2606, 0.2078], ["H", "2i", 0.0227, 0.8329, 0.5285], ["H", "2i", 0.024, 0.375, 0.986], ["H", "2i", 0.1013, 0.4543, 0.3785], ["H", "2i", 0.1185, 0.9322, 0.6584], ["H", "2i", 0.1245, 0.0207, 0.2296], ["H", "2i", 0.156, 0.711, 0.012], ["H", "2i", 0.1875, 0.6229, 0.6051], ["H", "2i", 0.2451, 0.3506, 0.4568], ["H", "2i", 0.2494, 0.0727, 0.3691], ["H", "2i", 0.2694, 0.4159, 0.313], ["H", "2i", 0.2834, 0.7224, 0.7351], ["H", "2i", 0.2889, 0.1477, 0.2322], ["H", "2i", 0.3206, 0.7705, 0.5893], ["Fe", "2i", 0.3821, 0.2395, 0.8356], ["C", "2i", 0.0732, 0.8272, 0.6251], ["C", "2i", 0.1825, 0.3763, 0.3682], ["C", "2i", 0.1951, 0.1072, 0.2809], ["C", "2i", 0.2306, 0.7266, 0.64], ["C", "2i", 0.4016, 0.9635, 0.9883], ["C", "2i", 0.4527, 0.4642, 0.0578], ["O", "2i", 0.0579, 0.6556, 0.9536], ["O", "2i", 0.2857, 0.0305, 0.9116], ["O", "2i", 0.3672, 0.335, 0.0352], ["O", "2i", 0.375, 0.8361, 0.0491], ["O", "2i", 0.474, 0.5491, 0.1664], ["Cl", "2i", 0.0995, 0.3008, 0.7506], ["Cl", "2i", 0.4605, 0.1465, 0.6434]]}}, "values": {"formation_energy_eV_per_atom": -0.65, "energy_above_hull_meV_per_atom": 121, "cohesive_energy_eV_per_atom": 4.29, "band_gap_eV": 1.98, "gap_is_direct": true, "least_direct_gap_eV": 1.98, "density_g_per_cm3": 1.73, "volume_Å3_per_atom": 10.18, "magnetic_order": "antiferromagnetic", "kind_of_order_is_decided_in_this_method": true, "net_moment_μB_per_formula_unit": 0.0, "covalent_groups_of_non_metals_per_formula_unit": {"C4H12N": 1, "H2O": 1, "C2O4": 1}, "dimensions_of_bonding": 1, "is_polar": false, "nearest_neighbours_Å": {"H–O": 0.97, "N–H": 1.05, "H–C": 1.09, "C–O": 1.25, "Fe–O": 2.04, "Fe–Cl": 2.24}, "neighbours": {"N": "1 H at 1.05 Å and 3 C (2 at 1.49 and 1 at 1.50 Å)", "H1": "1 N at 1.05 Å, facing 1 O at 1.68 Å (N–H···O 174°)", "H2, H4, H5, H6, H8, H9, H10, H11, H12, H13 and H14": "1 C at 1.09 Å", "H3": "1 O at 0.97 Å, facing 1 O at 2.37 Å (O–H···O 113°)", "H7": "1 O at 0.98 Å, facing 1 O at 1.75 Å (O–H···O 161°)", "Fe": "4 O at 2.04 to 2.17 Å and 2 Cl at 2.24 and 2.25 Å [FeO₄Cl₂ octahedron, angles 78 to 102°]", "C1": "2 H at 1.09 Å (109° apart), 1 N at 1.50 Å and 1 C at 1.51 Å (N–C–C 112°)", "C2 and C3": "3 H at 1.09 Å and 1 N at 1.49 Å", "C4": "3 H at 1.09 Å and 1 C at 1.51 Å", "C5 and C6": "2 O at 1.25 to 1.26 Å (127° apart) and 1 C at 1.53 Å", "O1": "2 H at 0.97 and 0.98 Å (105° apart)", "O2, O3, O4 and O5": "1 C at 1.25 to 1.26 Å and 1 Fe at 2.04 to 2.17 Å (C–O–Fe 112 to 117°)", "Cl1 and Cl2": "1 Fe at 2.24 to 2.25 Å"}, "lowest_mixture_of_other_formulas": [{"formula": "FeCl2·4H2O", "space_group": "P2_1/c", "share_of_atoms": 0.259, "formation_energy_eV_per_atom": -1.102, "structure_is_from": "Alexandria"}, {"formula": "H2O", "space_group": "R-3", "share_of_atoms": 0.241, "formation_energy_eV_per_atom": -1.067, "structure_is_from": "the Materials Project"}, {"formula": "NH4Cl", "space_group": "P-43m", "share_of_atoms": 0.207, "formation_energy_eV_per_atom": -0.706, "structure_is_from": "the Materials Project"}, {"formula": "C", "share_of_atoms": 0.195}, {"formula": "CH4", "space_group": "I-43m", "share_of_atoms": 0.058, "formation_energy_eV_per_atom": -0.258, "structure_is_from": "the Materials Project"}, {"formula": "Fe3O4", "space_group": "Fd-3m", "share_of_atoms": 0.04, "formation_energy_eV_per_atom": -1.677, "structure_is_from": "the Materials Project"}], "energy_above_that_mixture_meV_per_atom": 121}, "measured": ["Measured at 100 K: a = 7.488 Å, b = 8.597 Å, c = 9.896 Å, α = 90.60°, β = 99.68° and γ = 95.10° (Lozančić et al., CrystEngComm, 2024; COD 7248215). The relaxed volume is 5.6% smaller. In the measured cell, the relaxed fractional coordinates put every atom but H within 0.26 Å of its measured place, and every H within 0.40 Å. A measured place of H is often rough, above all where it was found with X-rays, which hardly see H and put it too near the atom that it is bonded to.", "Measured: volume 10.78 Å³/atom (100 K, diffraction)."], "notes_on_the_results": {"notes": ["DFT reaches this structure both by itself and after a learned potential has taken the relaxation's first steps. No distortion of lower symmetry was looked for, except any that an order of spins or orbitals brings, so the crystal may be unstable against one.", "Its volume ends 6% smaller than in the measured structure from which it began. The calculation leaves out thermal and zero-point expansion.", "The strongest bonds, judged by their lengths, form chains and separate C₄H₁₂N and H₂O groups, and the shortest contact between those is H–O at 1.68 Å. Between atoms other than H it is O–O at 2.70 Å.", "The formation energy is relative to N₂ molecules, H₂ molecules, ferromagnetic bcc Fe, graphite, O₂ molecules and Cl₂ molecules.", "The relaxed crystal is itself among the listed phases, and the Materials Project or the COD lists a sample in its space group.", "The band gap is direct, at Γ. The conduction bands are as low at the zone-boundary point k = (0, 0.5, 0), to within 0.01 eV. Here k is in the reciprocal axes of the conventional cell."]}, "run_times": {"relaxation_and_ground_state": ["The learned potential PET-OMat, first guess at the structure, which DFT may not use (58 atoms): 31 s on 4 vCPUs (AMD EPYC).", "r²SCAN+rVV10 single point, 25 runs: from 11 s (58 atoms, 24 k-points, spin-polarised, light settings) to 26 s (116 atoms, 12 k-points, spin-polarised, light settings) on 16 vCPUs (AMD EPYC), summing to 7.8 min.", "r²SCAN+rVV10 relaxation, 5 runs (58 atoms, spin-polarised): from 17 s (20 k-points, 2 steps) to 1.9 min (72 k-points, 3 steps) on 16 vCPUs (AMD EPYC), summing to 4.6 min.", "r²SCAN+rVV10 single point with band energies, 2 runs (58 atoms, 72 k-points, spin-polarised): 2.3 min (bands at 46 k-points) and 2.3 min (bands at 77 k-points) on 16 vCPUs (AMD EPYC).", "Together these used 4.6 vCPU-hours."]}}